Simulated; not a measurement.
{"material": "amorphous Al₅₃Si₂₉B₁₈ oxide", "family": "silicate glasses and oxynitrides", "design": {"base": "Al", "second": "Si", "second_percent": 29, "third": "B", "third_percent": 18, "fourth": null, "fourth_percent": 0, "nitrogen": 0}, "nominal_atomic_percent": {"Al": 20.04, "B": 6.81, "O": 62.19, "Si": 10.96}, "method": "One cell of this glass, which learned potentials quenched from the melt and DFT then relaxed. One cell's values scatter about the glass's. Springs kept the hot anions from pairing. So fast a quench leaves more disorder than a real glass has, and the composition may really crystallise or unmix. VASP then calculated the cells in r²SCAN+rVV10 at one k-point, without spin. A learned potential proposes how the ions follow a strain or a field, and directions in which it slides are pinned. That can leave one cell's modulus a fifth too high. The moduli are Voigt's averages, an upper bound. Neighbours are counted within 1.32 times the cation's usual distance to its three nearest anions, and their means are over the cations. The mean bond length averages each kind of bond's median. The formation energy is from the elements' crystals and molecules, with no correction. The electrons' responses are plain r²SCAN's. The spectrum is of independent electrons on a finer mesh, with the empty bands raised by HSE06's shift. Tauc's line is fitted where α is 30,000 to 200,000 per cm, and no gap is given where it ends well below the cells' lowest transitions. The index is at 633 nm, from ε∞ in a finite field, with that spectrum's dispersion.", "check_against_measurements": {"summary": "Against measurements on dense films and bulk glasses of oxides and oxynitrides, this method's mean error, and its root-mean-square error in a change, were: density 1% low and 5% (45 cases); Young's modulus 18% low and 21% (29 cases); index 1% high and 3% (34 cases); dielectric constant κ 3% low and 37% (76 cases); Tauc gap 13% low and 23% (31 cases, and 1 with no value). Over amorphous materials of all sorts, they were 1% high and 2% for 50 bond lengths, and 1% high and 13% for 53 coordination numbers. No formation energy or thermal conductivity was compared.", "properties": {"density": {"bar": "met", "least_change_taken_as_resolved": "12%"}, "Young's modulus": {"bar": "missed, with an error in a change of 21% (23% among films), against a bar of 11% and 64% for predicting no change", "least_change_taken_as_resolved": "26%"}, "refractive index": {"bar": "missed, with an error in a change of 4.1% among films, against a bar of 3.5% and 19% for predicting no change", "least_change_taken_as_resolved": "7%"}, "dielectric constant κ": {"bar": "missed, with an error in a change of 37% (45% among films), against a bar of 15% and 90% for predicting no change", "least_change_taken_as_resolved": "57%"}, "Tauc gap": {"bar": "missed, with an error in a change of 23%, against a bar of 9% and 39% for predicting no change", "least_change_taken_as_resolved": "26%"}, "mean bond length": {"bar": "missed, with an error in a change of 2.7% among films, against a bar of 2% and 22% for predicting no change", "least_change_taken_as_resolved": "4%"}, "mean coordination number": {"bar": "missed, with an error in a change of 13% (15% among films), against a bar of 10% and 69% for predicting no change", "least_change_taken_as_resolved": "17%"}}}, "atoms_in_the_cell": {"Al": 21, "B": 7, "O": 64, "Si": 11}, "density_g_per_cm3": 2.51, "youngs_modulus_gpa": 70.285, "mean_coordination": 4.0, "mean_bond_length_angstrom": 1.689, "formation_energy_ev_per_atom": -2.968, "bulk_modulus_gpa": 45.335, "shear_modulus_gpa": 28.304, "failures": [], "structure_from_the_learned_potential": {"cubic_cell_side_angstrom": 10.959, "positions_angstrom": {"Al": [[8.478, 10.361, 9.235], [8.296, 6.43, 1.421], [4.007, 4.917, 9.267], [9.374, 1.961, 10.503], [0.219, 0.534, 8.257], [0.928, 8.978, 4.462], [4.419, 10.795, 10.463], [8.832, 9.18, 1.446], [10.822, 4.526, 4.341], [9.557, 2.282, 6.003], [3.059, 4.398, 5.018], [10.22, 2.101, 2.633], [1.102, 6.454, 9.543], [3.347, 1.891, 9.089], [0.608, 8.848, 7.502], [4.657, 5.972, 6.292], [0.662, 3.049, 8.569], [3.917, 7.749, 9.323], [1.831, 2.711, 3.176], [0.781, 3.773, 0.505], [4.372, 1.728, 3.713]], "B": [[3.165, 2.327, 0.804], [6.951, 10.302, 0.876], [5.615, 3.908, 4.537], [10.125, 5.621, 10.775], [3.176, 8.802, 6.463], [10.011, 10.646, 5.738], [6.506, 5.918, 8.437]], "O": [[0.776, 7.091, 7.752], [3.326, 2.176, 2.164], [10.155, 2.813, 4.353], [10.581, 10.263, 7.013], [4.294, 6.224, 1.949], [1.079, 7.997, 10.431], [8.492, 7.782, 0.184], [7.297, 9.775, 2.055], [3.531, 8.31, 7.668], [0.538, 5.446, 10.95], [9.258, 1.839, 1.261], [1.79, 8.917, 6.113], [7.238, 6.996, 8.87], [1.512, 10.533, 0.55], [6.694, 6.013, 1.251], [10.843, 2.976, 10.176], [5.741, 10.728, 0.495], [4.84, 4.228, 5.698], [9.561, 5.488, 3.649], [6.026, 7.504, 3.559], [5.284, 0.361, 6.348], [7.066, 4.726, 8.355], [2.654, 5.418, 6.517], [10.308, 9.98, 1.768], [5.983, 4.927, 3.707], [10.815, 2.116, 7.294], [9.834, 0.545, 9.423], [4.702, 0.062, 3.83], [2.866, 6.295, 9.437], [9.045, 7.64, 2.506], [9.085, 0.642, 5.753], [1.603, 4.377, 3.993], [0.017, 5.044, 6.017], [8.388, 7.542, 5.01], [9.86, 6.324, 9.595], [7.061, 10.742, 8.325], [1.666, 1.547, 8.77], [1.143, 9.939, 8.83], [10.572, 10.096, 4.673], [4.905, 4.806, 10.72], [0.431, 3.383, 2.139], [3.352, 9.384, 10.143], [4.019, 9.161, 5.487], [0.069, 7.479, 4.437], [3.515, 3.467, 8.537], [9.281, 5.183, 0.721], [8.386, 3.239, 6.786], [3.02, 2.554, 4.554], [6.594, 9.447, 5.143], [6.19, 2.283, 7.868], [0.942, 4.769, 8.423], [3.87, 6.132, 4.539], [9.196, 8.78, 8.802], [8.181, 2.68, 9.492], [1.699, 9.538, 3.029], [3.63, 1.413, 10.842], [8.05, 10.307, 10.938], [5.757, 2.644, 4.137], [0.783, 1.065, 2.753], [4.53, 0.536, 8.784], [5.065, 7.43, 10.584], [2.439, 3.341, 0.302], [6.062, 6.965, 6.088], [5.084, 5.983, 8.159]], "Si": [[5.194, 10.249, 5.134], [5.89, 0.712, 7.787], [9.546, 7.067, 3.978], [5.044, 6.234, 3.379], [0.822, 10.482, 2.073], [1.098, 5.607, 7.014], [7.52, 3.188, 8.13], [8.636, 7.476, 9.547], [6.789, 7.851, 4.964], [1.689, 9.452, 10.324], [5.247, 6.139, 0.599]]}}, "structure_relaxed_by_dft": {"cubic_cell_side_angstrom": 10.932, "positions_angstrom": {"Al": [[8.46, 10.332, 9.211], [8.281, 6.402, 1.422], [3.976, 4.912, 9.258], [9.352, 1.97, 10.474], [0.219, 0.533, 8.228], [0.94, 8.942, 4.438], [4.393, 10.754, 10.438], [8.818, 9.146, 1.431], [10.802, 4.511, 4.326], [9.529, 2.282, 5.988], [3.058, 4.374, 5.032], [10.189, 2.095, 2.629], [1.078, 6.449, 9.535], [3.343, 1.883, 9.056], [0.604, 8.834, 7.471], [4.627, 5.977, 6.296], [0.668, 3.039, 8.554], [3.923, 7.719, 9.273], [1.83, 2.684, 3.191], [0.791, 3.772, 0.517], [4.382, 1.726, 3.7]], "B": [[3.174, 2.33, 0.806], [6.924, 10.252, 0.886], [5.609, 3.909, 4.542], [10.09, 5.584, 10.74], [3.177, 8.777, 6.426], [9.985, 10.622, 5.7], [6.473, 5.923, 8.412]], "O": [[0.76, 7.083, 7.734], [3.334, 2.18, 2.173], [10.133, 2.801, 4.341], [10.563, 10.252, 6.977], [4.264, 6.238, 1.951], [1.04, 7.985, 10.426], [8.5, 7.743, 0.181], [7.285, 9.728, 2.066], [3.541, 8.271, 7.624], [0.535, 5.438, 0.009], [9.237, 1.823, 1.255], [1.789, 8.894, 6.089], [7.224, 6.985, 8.848], [1.524, 10.525, 0.543], [6.668, 6.02, 1.273], [10.826, 2.975, 10.162], [5.714, 10.666, 0.492], [4.832, 4.23, 5.708], [9.531, 5.459, 3.632], [6.006, 7.51, 3.575], [5.254, 0.367, 6.324], [7.005, 4.719, 8.318], [2.644, 5.409, 6.515], [10.295, 9.947, 1.75], [5.955, 4.935, 3.705], [10.786, 2.12, 7.272], [9.805, 0.554, 9.396], [4.729, 0.063, 3.788], [2.841, 6.292, 9.422], [9.026, 7.617, 2.501], [9.056, 0.646, 5.71], [1.609, 4.348, 4.004], [0.009, 5.027, 6.002], [8.378, 7.509, 5.011], [9.84, 6.288, 9.55], [7.043, 10.698, 8.294], [1.664, 1.535, 8.746], [1.131, 9.914, 8.805], [10.545, 10.049, 4.641], [4.886, 4.803, 10.704], [0.435, 3.372, 2.146], [3.334, 9.344, 10.096], [4.012, 9.148, 5.445], [0.083, 7.441, 4.42], [3.504, 3.464, 8.512], [9.233, 5.142, 0.699], [8.343, 3.24, 6.746], [3.031, 2.53, 4.568], [6.602, 9.436, 5.159], [6.17, 2.27, 7.855], [0.932, 4.762, 8.412], [3.851, 6.133, 4.547], [9.191, 8.76, 8.769], [8.17, 2.702, 9.46], [1.721, 9.509, 3.013], [3.635, 1.412, 10.815], [8.031, 10.254, 10.912], [5.762, 2.645, 4.137], [0.79, 1.06, 2.758], [4.516, 0.521, 8.763], [5.057, 7.428, 10.555], [2.445, 3.346, 0.307], [6.053, 6.95, 6.101], [5.042, 6.003, 8.16]], "Si": [[5.196, 10.229, 5.106], [5.867, 0.699, 7.765], [9.526, 7.041, 3.965], [5.018, 6.246, 3.38], [0.833, 10.455, 2.065], [1.085, 5.599, 7.003], [7.49, 3.195, 8.101], [8.628, 7.453, 9.512], [6.783, 7.838, 4.977], [1.678, 9.428, 10.297], [5.227, 6.143, 0.606]]}}, "run_times": ["melt and quench on the learned potential PET-MAD-S 1.6 (with VASP's single points, to correct its pressure), 6 runs (98 to 103 atoms): 3,100 to 7,082 s each on 4 vCPUs (AMD EPYC, Intel Xeon).", "r²SCAN+rVV10 relaxation in VASP, 6 runs (98 to 103 atoms): 155 to 486 s each on 16 vCPUs (AMD EPYC, Intel Xeon).", "r²SCAN response to a field in VASP, 4 runs (98 to 103 atoms): 475 to 1,154 s each on 16 vCPUs (AMD EPYC).", "r²SCAN+rVV10 force constants in VASP, 4 runs (98 to 103 atoms): 393 to 675 s each on 16 vCPUs (AMD EPYC).", "r²SCAN+rVV10 elastic constants in VASP, 6 runs (98 to 103 atoms): 535 to 1,048 s each on 16 vCPUs (AMD EPYC).", "HSE06 levels in VASP, 4 runs (98 to 103 atoms): 88 to 152 s each on 16 vCPUs (AMD EPYC, Intel Xeon).", "r²SCAN optical spectrum in VASP, 4 runs (98 to 103 atoms): 344 to 495 s each on 16 vCPUs (AMD EPYC, Intel Xeon)."]}